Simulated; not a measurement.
{"formula": "Mn2Co2Pd2GaAl", "space_group": "P-4m2", "property": "electric field gradients and quadrupole couplings", "method": {"name": "r²SCAN", "program": "dft", "known_error": "In our tests on 74 crystals, none a known magnet or with a U, 83 quadrupole couplings lay typically 10% from the measured ones, but small ones can be far off, and in four salts with nearly degenerate d orbitals Fe's Mössbauer splittings were mostly 1.6 to 3 times too large."}, "notes": ["The gradients are for atoms at rest. Vzz is the tensor's principal value of largest size. A coupling is the size of eQVzz/h, for the isotope's tabulated quadrupole moment Q (Stone, IAEA, INDC(NDS)-0833, 2021). A site's number counts its element's sites in the structure's order.", "The gradients are those of the magnetic state, whose order, uneven filling of the orbitals or slight distortion can give a site a gradient or an asymmetry that the structure's symmetry forbids. Where it makes a site's atoms differ, the largest is given. An NQR line leaves out the hyperfine field of that order, which would split it.", "The remaining notes are on the crystal's structure and ground state.", "r²SCAN puts the magnetic metals Cr, Fe and Co too low in energy beside many of their compounds, so one that has been made can seem unstable, most of all where that element is among its competing phases.", "r²SCAN can give a metal moments that are too large, or that the real one lacks, and can choose the wrong order."], "caution": "Some of these results are doubtful; see the notes after them.", "values": {"sites": {"Mn1": {"Vzz_1e21_V_per_m2": -0.78, "asymmetry": 0.0, "isotope": "55Mn", "quadrupole_coupling_size_MHz": 6.24, "highest_NQR_line_MHz": 1.87}, "Mn2": {"Vzz_1e21_V_per_m2": 0.77, "asymmetry": 0.0, "isotope": "55Mn", "quadrupole_coupling_size_MHz": 6.14, "highest_NQR_line_MHz": 1.84}, "Co": {"Vzz_1e21_V_per_m2": 0.2, "asymmetry": 0.14, "isotope": "59Co", "quadrupole_coupling_size_MHz": 2.03, "highest_NQR_line_MHz": 0.434}, "Pd": {"Vzz_1e21_V_per_m2": null}, "Ga": {"Vzz_1e21_V_per_m2": null}, "Al": {"Vzz_1e21_V_per_m2": -0.04}}}, "structure": {"cell": {"a": 4.217, "c": 5.951}, "sites": [["Mn", "1a", 0, 0, 0], ["Mn", "1c", 0.5, 0.5, 0.5], ["Co", "2g", 0, 0.5, 0.2497], ["Pd", "2g", 0, 0.5, 0.7478], ["Ga", "1b", 0.5, 0.5, 0], ["Al", "1d", 0, 0, 0.5]], "relaxed_in": "r²SCAN", "starting_structure": "a calculated one from the Open Quantum Materials Database"}, "ground_state": {"method": "r²SCAN", "program": "dft", "energy_above_hull_meV_per_atom": 18, "magnetic_order": "ferromagnetic"}, "notes_on_the_results": {"notes": ["In 10²¹ V/m², Vzz comes out as −0.13 (asymmetry 0.12) at Pd and +0.07 (asymmetry 0.00) at Ga. That isn't given as a value, since it changes much with the k-points.", "At Al, a coarser mesh of k-points changes the gradient by 32%.", "By Löwdin's projections, Al's p orbital along the axis of Vzz holds 0.91 electrons, and the two across it 0.91 each on average. These counts move charge from anions to cations, so they compare only between sites with like neighbours, and to about 0.03 electron. In our tests an imbalance of under 0.2 electron followed the gradient poorly.", "At Mn1, Mn2 and Co, a coarser mesh of k-points may change the gradient by up to a quarter, or by 0.04 × 10²¹ V/m² where it is small.", "At Al the asymmetry comes out as 0.00, with Vzz along c, and 27Al's coupling and highest NQR line as 0.126 and 0.038 MHz. Only Vzz is given as a value, and it shows only that the gradient is near zero, since in a metal so small a one may be mostly the k-mesh's noise."]}, "run_times": {"this_property": ["r²SCAN single point with electric field gradients, 2 runs (8 atoms, spin-polarised): 52 s (1,694 k-points) and 1.8 min (3,600 k-points) on 16 vCPUs (AMD EPYC).", "r²SCAN single point (8 atoms, 810 k-points, spin-polarised): 2.1 min on 4 vCPUs (AMD EPYC).", "Together these used 51 vCPU-minutes."]}}